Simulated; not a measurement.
{"formula": "Rb3NiO3", "space_group": "C2/m", "property": "Bader charges", "method": {"name": "r²SCAN+U (U = 2.4 eV on Ni), with Bader's analysis of the density", "program": "our DFT code", "known_error": "In our tests on over 100 crystals, our DFT code's and VASP's mean charges of an element differed by 0.01 e in the median, and by about 0.3 e at most, in perchlorates, where our DFT code's match a calculation with all the electrons."}, "notes": ["A Bader charge is not an oxidation state: in a salt it's usually smaller, and in an alloy it also counts how the atoms share the space.", "Our own script averages the atoms' charges, and gives any maximum of the density on a bond between two like atoms of a non-metal or metalloid to those atoms.", "The remaining notes are on the crystal's structure and ground state.", "In our tests on oxides, the gap in r²SCAN with a U missed measured ones by 0.5 eV on average, and was about as often too wide as too narrow.", "r²SCAN+U can choose the wrong magnetic order, or give one to a crystal that really has none."], "structure": {"cell": {"a": 7.482, "b": 11.328, "c": 6.682, "beta": 103.17}, "sites": [["Rb", "4g", 0, 0.1846, 0], ["Rb", "4h", 0, 0.2581, 0.5], ["Rb", "4i", 0.3742, 0, 0.1597], ["Ni", "4i", 0.1688, 0, 0.6455], ["O", "4i", 0.0905, 0, 0.3495], ["O", "8j", 0.2132, 0.3682, 0.2337]], "relaxed_in": "r²SCAN+U (U = 2.4 eV on Ni)", "starting_structure": "a guess, made by putting other elements into another crystal's structure, and relaxing or resizing it with learned potentials"}, "values": {"mean_charges_e": {"Rb": 0.82, "Ni": 1.34, "O": -1.27}, "mean_basin_volumes_Å3": {"Rb": 24.9, "Ni": 10.6, "O": 17.5}}, "ground_state": {"method": "r²SCAN+U", "program": "our DFT code", "energy_above_hull_meV_per_atom": 0, "magnetic_order": "antiferromagnetic"}, "run_times": {"this_property": ["Our DFT code, r²SCAN+U single point with Bader charges (28 atoms, 80 k-points, spin-polarised): 61 s on 16 vCPUs (Intel Xeon)."]}}